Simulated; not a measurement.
{"formula": "Fe2Pd8Cu", "space_group": "C2/m", "property": "orbital make-up of the electronic states", "method": {"name": "r²SCAN, with Löwdin's projections of the states", "program": "our DFT code", "known_error": "In our tests on 61 crystals, our DFT code and VASP agreed within 0.05 eV on a centre and 1 point on a share nine times in ten, but another choice of orbitals often changes a share by 10 to 60% of itself, and typically moves a centre by 0.1 eV, or by 0.3 for an early metal's d and 0.7 for a metal's p."}, "notes": ["Our DFT code projects the states on free atoms' orbitals, made orthogonal by Löwdin's method, and our own script averages over energy, so counts and shares are approximate.", "A shell's centre is the mean energy of the middle 80% of its filled states, over all its element's atoms, and its marks are the means around their 10% and 90% points. Its count includes its share of the bonds, so a formally empty shell has one too.", "Energies are from the Fermi level, and states are counted down to −12 eV. A shell may have gaps between its marks, so its centre is a mean and needn't be a level. Weight in a distant band can pull a mark far out, and the centre too.", "Densities of states are of both spins, and are converged to about 5%, except beside narrow peaks and in dips. Those at the Fermi level are averaged over about 0.1 eV, so beside a steep edge they take in its tail.", "The rest of the states lies in shells that aren't named, such as most elements' outer s, or in no orbital, as between the atoms. Most metals' empty p shells aren't projected on, so their neighbours' counts and shares take in part of that weight.", "The remaining notes are on the crystal's structure and ground state.", "r²SCAN puts the magnetic metals Cr, Fe and Co too low in energy beside many of their compounds, so one that has been made can seem unstable, most of all where that element is among its competing phases.", "r²SCAN can give a metal moments that are too large, or that the real one lacks, and can choose the wrong order."], "values": {"filled_shells": {"Fe 3d": {"electrons_per_atom": 6.3, "centre_eV": -3.99, "lower_mark_eV": -5.5, "upper_mark_eV": -1.3}, "Pd 4d": {"electrons_per_atom": 9.4, "centre_eV": -2.83, "lower_mark_eV": -4.9, "upper_mark_eV": -0.8}, "Cu 3d": {"electrons_per_atom": 9.8, "centre_eV": -2.11, "lower_mark_eV": -3.7, "upper_mark_eV": -1.0}}, "states_at_the_fermi_level_per_eV_per_atom": 0.61, "mean_states_per_eV_per_atom_in_ranges_from_the_fermi_level": {"−1.5 to 0 eV": 1.38, "−0.3 to 0 eV": 0.69, "0 to 0.3 eV": 0.57, "0 to 1.5 eV": 0.7}, "shares_at_the_fermi_level_percent": {"Pd 4d": 53, "Fe 3d": 24, "Cu 3d": 4, "the rest": 20}, "states_at_the_fermi_level_per_eV_per_atom_of_its_element": {"Fe 3d": 0.8, "Pd 4d": 0.45, "Cu 3d": 0.24}}, "structure": {"cell": {"a": 13.646, "b": 3.938, "c": 6.12, "beta": 106.8}, "sites": [["Fe", "4i", 0.2768, 0, 0.3491], ["Pd", "4i", 0.0993, 0, 0.4597], ["Pd", "4i", 0.1788, 0, 0.9185], ["Pd", "4i", 0.3546, 0, 0.7978], ["Pd", "4i", 0.4559, 0, 0.2676], ["Cu", "2a", 0, 0, 0]], "relaxed_in": "r²SCAN", "starting_structure": "a calculated one from the Alexandria database"}, "ground_state": {"method": "r²SCAN", "program": "our DFT code", "energy_above_hull_meV_per_atom": 27, "magnetic_order": "ferromagnetic"}, "notes_on_the_results": {"notes": ["Within 1.5 eV of the Fermi level the density of states, per eV and atom and averaged over about 0.1 eV, is highest (2.04) at the lower end of that range. Within 1.5 eV of the Fermi level it is lowest (0.45) at the upper end of that range."]}, "run_times": {"this_property": ["Our DFT code, r²SCAN single point with density of states (11 atoms, 600 k-points, 3,179-point k-mesh for the density of states, spin-polarised): 2.8 min on 16 vCPUs (AMD EPYC)."]}}